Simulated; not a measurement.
{"material": "amorphous Hf₀.₆La₀.₄O₁.₅₄N₀.₁₇ on GaN", "family": "amorphous insulators on GaN and silicon carbide", "design": {"channel": "GaN", "host": "Hf", "guest": "La", "share": 0.4, "nitrogen": 0.1}, "what": "one cell of amorphous Hf₀.₆La₀.₄O₁.₅₄N₀.₁₇", "formula": "Hf21La14N6O54", "method": "Quenched from the melt with the learned potential PET-MAD, which also gave the vibrations, and relaxed with its cell in r²SCAN (our DFT code). The gap with vibrations is from one snapshot, so its difference from the gap at rest is noisy. A gap is at Γ. It passes over one filled level for every 20 anions, and up to as many empty ones that are spread over fewer than ten atoms. The optical permittivity is from r²SCAN in VASP.", "check_against_measurements": {"summary": "Barriers for holes were compared with 18 photoemission values from three groups, mostly of simple oxides on GaN. A change of insulator within one group's values was 0.63 eV off, against 1.03 eV for predicting no change, but among the metal oxides alone it was hardly better than predicting no change. Barriers for electrons failed the same check (1.6 eV off, no better than no change), and oxynitrides, the interface's own dipole and the other properties are unchecked.", "properties": {"barrier for holes": {"bar": "missed, with an error in a change of 0.63 eV, where 0.5 was allowed and predicting no change gives 1.03", "least_change_taken_as_resolved": "0.65 eV"}}, "failed": {"barrier for electrons": "an error in a change of 1.63 eV, against a bar of 0.50 and 1.60 for predicting no change"}}, "known_limit": "Against 12 measured cases on GaN and SiC, ten of this method's conduction edges were within about 0.8 eV, as often high as low. MgO's was about 3 eV too low, and that of an oxide of Al and Ti 1.5 eV too high. So a change in the barrier for electrons between insulators was no better than predicting none.", "caveats": ["By our own rule, a cell is partly crystallised if its cations' strongest Bragg peak is over half a perfect crystal's. Glassy ones have 0.15 to 0.4 of it, and some lie between.", "The hybrid's gaps of these glasses can miss those of real films by about 2 eV either way. Silica's is 9.9 eV against a measured 8.9 (Afanas'ev and Stesmans, 2000), and MgO's barriers on GaN are 2.3 eV for holes and 0.1 for electrons, against a measured 1.2 and 2.8 (Supardan and colleagues, 2019)."], "quench_ps": 13.8, "partly_crystallised": false, "density_g_cm3": 7.778, "optical_permittivity_zz": 4.364, "gap_ev": {"r2scan": 3.55, "hse06": 4.392, "dielectric_dependent_pbe0": 4.965, "dielectric_dependent_pbe0_with_vibrations": 4.776}, "cations": {"Hf": {"anions_around": 5.905, "median_bond_angstrom": 2.101}, "La": {"anions_around": 6.857, "median_bond_angstrom": 2.501}}, "largest_force_left_ev_angstrom": 0.055, "structure_from_learned_potential": {"lattice_angstrom": [[11.245, 0.0, 0.0], [0.0, 11.245, 0.0], [0.0, 0.0, 11.245]], "sites_fractional": [["Hf", 0.7015, 0.5097, 0.4274], ["O", 0.1086, 0.1233, 0.5554], ["Hf", 0.2025, 0.7819, 0.3298], ["Hf", 0.4597, 0.2663, 0.4374], ["O", 0.5432, 0.85, 0.6026], ["Hf", 0.1695, 0.2395, 0.4265], ["Hf", 0.1073, 0.1989, 0.9317], ["O", 0.5101, 0.2102, 0.27], ["O", 0.3955, 0.5106, 0.5869], ["O", 0.4136, 0.3134, 0.0883], ["O", 0.7581, 0.1978, 0.9478], ["O", 0.4172, 0.4351, 0.8307], ["O", 0.4825, 0.0072, 0.9044], ["Hf", 0.364, 0.584, 0.4289], ["O", 0.8196, 0.6308, 0.345], ["Hf", 0.3428, 0.1797, 0.1881], ["O", 0.5357, 0.6838, 0.8097], ["Hf", 0.294, 0.4558, 0.1821], ["O", 0.5852, 0.1829, 0.7686], ["N", 0.8847, 0.942, 0.9435], ["O", 0.4407, 0.5486, 0.1377], ["La", 0.0463, 0.5706, 0.9409], ["O", 0.0257, 0.1185, 0.0757], ["La", 0.7184, 0.7194, 0.945], ["Hf", 0.8522, 0.3409, 0.8893], ["La", 0.3675, 0.6189, 0.9312], ["O", 0.6892, 0.6762, 0.1609], ["La", 0.4325, 0.9501, 0.4574], ["N", 0.9145, 0.6797, 0.0834], ["N", 0.4751, 0.7851, 0.0558], ["O", 0.1936, 0.2946, 0.2205], ["La", 0.9965, 0.9716, 0.4247], ["O", 0.0964, 0.789, 0.9286], ["O", 0.1311, 0.3963, 0.4881], ["Hf", 0.5164, 0.6889, 0.2128], ["O", 0.7974, 0.8812, 0.4429], ["N", 0.8833, 0.9279, 0.2028], ["N", 0.7773, 0.4532, 0.0115], ["O", 0.3513, 0.984, 0.6611], ["La", 0.1542, 0.7631, 0.6748], ["O", 0.7029, 0.435, 0.2633], ["O", 0.0251, 0.1797, 0.3408], ["Hf", 0.8677, 0.5242, 0.6692], ["O", 0.6674, 0.0338, 0.0558], ["O", 0.0249, 0.776, 0.3619], ["Hf", 0.2345, 0.1132, 0.6743], ["O", 0.5501, 0.1273, 0.5061], ["O", 0.2268, 0.2526, 0.7971], ["La", 0.561, 0.5058, 0.7022], ["O", 0.3238, 0.804, 0.8248], ["O", 0.1382, 0.0339, 0.8193], ["O", 0.7114, 0.6066, 0.5869], ["Hf", 0.4809, 0.8628, 0.7686], ["O", 0.1575, 0.8438, 0.1577], ["O", 0.6585, 0.8807, 0.8207], ["O", 0.5476, 0.6054, 0.3836], ["O", 0.0008, 0.6218, 0.61], ["Hf", 0.668, 0.0577, 0.8655], ["O", 0.9752, 0.8981, 0.6494], ["La", 0.027, 0.5649, 0.4115], ["O", 0.8246, 0.6579, 0.7887], ["O", 0.3173, 0.1529, 0.3672], ["O", 0.3674, 0.4091, 0.3562], ["O", 0.3891, 0.7606, 0.3267], ["Hf", 0.8248, 0.5397, 0.1649], ["La", 0.4178, 0.2436, 0.8888], ["O", 0.2259, 0.5853, 0.2821], ["Hf", 0.9993, 0.2757, 0.1882], ["La", 0.2212, 0.4379, 0.673], ["O", 0.3791, 0.0069, 0.1687], ["Hf", 0.7817, 0.8039, 0.2856], ["O", 0.1972, 0.5949, 0.7947], ["Hf", 0.5297, 0.9398, 0.1152], ["Hf", 0.9951, 0.8336, 0.0718], ["O", 0.2178, 0.5046, 0.0329], ["O", 0.7512, 0.3822, 0.7408], ["Hf", 0.8489, 0.0588, 0.086], ["N", 0.2266, 0.6785, 0.4986], ["O", 0.851, 0.4366, 0.5074], ["O", 0.2134, 0.9308, 0.4202], ["O", 0.964, 0.1871, 0.8227], ["O", 0.6067, 0.8679, 0.2618], ["O", 0.264, 0.1438, 0.0144], ["La", 0.7568, 0.8124, 0.6316], ["O", 0.3179, 0.2449, 0.5725], ["O", 0.0178, 0.3376, 0.0037], ["O", 0.7864, 0.0507, 0.7195], ["La", 0.6442, 0.3023, 0.1293], ["La", 0.7105, 0.2143, 0.6044], ["Hf", 0.951, 0.0073, 0.7896], ["O", 0.8315, 0.2155, 0.1822], ["O", 0.9671, 0.4456, 0.2292], ["O", 0.5974, 0.3712, 0.5062], ["O", 0.9765, 0.4399, 0.7879], ["La", 0.261, 0.9215, 0.9863]]}, "structure_after_r2scan": {"lattice_angstrom": [[11.224, 0.198, -0.117], [0.198, 11.263, 0.031], [-0.117, 0.031, 11.221]], "sites_fractional": [["Hf", 0.7061, 0.506, 0.4268], ["O", 0.1118, 0.1246, 0.5548], ["Hf", 0.1997, 0.781, 0.3237], ["Hf", 0.4654, 0.2646, 0.4399], ["O", 0.5415, 0.8444, 0.6013], ["Hf", 0.1747, 0.237, 0.4263], ["Hf", 0.1059, 0.2017, 0.9265], ["O", 0.5132, 0.2126, 0.2723], ["O", 0.397, 0.5025, 0.5824], ["O", 0.4138, 0.3129, 0.0868], ["O", 0.7566, 0.2033, 0.9538], ["O", 0.4202, 0.4344, 0.8292], ["O", 0.4845, 0.0028, 0.9142], ["Hf", 0.3664, 0.582, 0.4249], ["O", 0.8205, 0.6309, 0.3464], ["Hf", 0.3464, 0.1803, 0.1889], ["O", 0.5315, 0.6801, 0.8064], ["Hf", 0.2947, 0.4561, 0.1806], ["O", 0.5886, 0.1767, 0.7764], ["N", 0.8524, 0.9517, 0.9513], ["O", 0.4399, 0.5496, 0.1416], ["La", 0.0394, 0.5637, 0.9353], ["O", 0.0223, 0.1178, 0.0714], ["La", 0.7141, 0.7098, 0.9438], ["Hf", 0.8478, 0.3391, 0.8908], ["La", 0.3688, 0.6177, 0.9316], ["O", 0.6913, 0.6787, 0.1606], ["La", 0.4345, 0.9479, 0.4508], ["N", 0.9156, 0.68, 0.0753], ["N", 0.4773, 0.7831, 0.0534], ["O", 0.1972, 0.2954, 0.221], ["La", 0.9966, 0.9745, 0.4278], ["O", 0.063, 0.8462, 0.9067], ["O", 0.1358, 0.3949, 0.4855], ["Hf", 0.518, 0.6907, 0.2123], ["O", 0.7967, 0.8845, 0.4461], ["N", 0.8796, 0.9284, 0.2068], ["N", 0.7755, 0.4607, 0.0075], ["O", 0.3532, 0.982, 0.6604], ["La", 0.1543, 0.7649, 0.6696], ["O", 0.7066, 0.4405, 0.2595], ["O", 0.034, 0.1747, 0.3361], ["Hf", 0.8723, 0.52, 0.6663], ["O", 0.6565, 0.0564, 0.0718], ["O", 0.0233, 0.7788, 0.3563], ["Hf", 0.2374, 0.1155, 0.675], ["O", 0.5551, 0.1219, 0.5081], ["O", 0.2246, 0.2585, 0.7961], ["La", 0.5638, 0.5037, 0.6991], ["O", 0.319, 0.8071, 0.8278], ["O", 0.1469, 0.0423, 0.8186], ["O", 0.7139, 0.6039, 0.5861], ["Hf", 0.4764, 0.8614, 0.7665], ["O", 0.1542, 0.8307, 0.1434], ["O", 0.6523, 0.8754, 0.8192], ["O", 0.5486, 0.6027, 0.3846], ["O", 0.0051, 0.6155, 0.611], ["Hf", 0.6768, 0.0475, 0.8752], ["O", 0.9784, 0.8997, 0.6517], ["La", 0.0296, 0.5657, 0.4096], ["O", 0.8316, 0.6547, 0.789], ["O", 0.3251, 0.1497, 0.3687], ["O", 0.3708, 0.4073, 0.3545], ["O", 0.3867, 0.7591, 0.3242], ["Hf", 0.8267, 0.5412, 0.1635], ["La", 0.419, 0.2418, 0.8887], ["O", 0.2245, 0.5854, 0.2808], ["Hf", 0.003, 0.2749, 0.1862], ["La", 0.2237, 0.4416, 0.6718], ["O", 0.3796, 0.0048, 0.1729], ["Hf", 0.7811, 0.8068, 0.2909], ["O", 0.1925, 0.601, 0.7992], ["Hf", 0.5274, 0.9421, 0.108], ["Hf", 0.9832, 0.8381, 0.0712], ["O", 0.2159, 0.5096, 0.0323], ["O", 0.7516, 0.3817, 0.7392], ["Hf", 0.8419, 0.0675, 0.0958], ["N", 0.228, 0.679, 0.4954], ["O", 0.8592, 0.4352, 0.5056], ["O", 0.2093, 0.9299, 0.4132], ["O", 0.958, 0.1766, 0.827], ["O", 0.6031, 0.8682, 0.2625], ["O", 0.2632, 0.1465, 0.0163], ["La", 0.7582, 0.8135, 0.6347], ["O", 0.3212, 0.243, 0.5739], ["O", 0.0176, 0.3401, 0.0038], ["O", 0.7894, 0.0359, 0.7261], ["La", 0.641, 0.3065, 0.1311], ["La", 0.7122, 0.2023, 0.6158], ["Hf", 0.9607, 0.9897, 0.8075], ["O", 0.8341, 0.2237, 0.1902], ["O", 0.9718, 0.4457, 0.2281], ["O", 0.6051, 0.3663, 0.5034], ["O", 0.9787, 0.4294, 0.7873], ["La", 0.2548, 0.9272, 0.9859]]}, "run_times": ["r²SCAN and HSE06 on the channel's crystal in our DFT code (4 atoms): 11 s on 16 vCPUs (Intel Xeon).", "melt, quench and vibrations of the glass with PET-MAD, 6 runs (95 atoms): 2,082 to 2,188 s each on 4 vCPUs (AMD EPYC).", "r²SCAN relaxation of the glass in our DFT code, 6 runs (95 atoms): 188 to 1,425 s each on 16 vCPUs (AMD EPYC, Intel Xeon).", "levels of the glass in our DFT code, once with HSE06 and twice with dielectric-dependent PBE0, 6 runs (95 atoms): 432 to 1,003 s each on 16 vCPUs (AMD EPYC, Intel Xeon).", "melt and quench of the insulator on the channel with PET-MAD, 10 runs (277 atoms): 626 to 1,708 s each on 16 vCPUs (AMD EPYC, Intel Xeon).", "r²SCAN relaxation of the stack in our DFT code, 10 runs (367 atoms): 410 to 1,575 s each on 16 vCPUs (AMD EPYC, Intel Xeon)."]}